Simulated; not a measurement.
{"formula": "LaMoO4", "space_group": "Cmcm", "property": "surface energy and band edges", "of": {"face": "(0 1 0)", "termination": "O, with Mo at 1.78 Å, O at 2.31 Å and 2 O at 2.66 Å beneath it as cut"}, "method": {"name": "r²SCAN+U (U = 2.7 eV on Mo) on a slab", "program": "dft"}, "notes": ["The cut isn't flat, but goes round some atoms.", "The cut breaks 11.8 La–O (2.59 Å) bonds per nm², for the two new faces together.", "In the slab, the orbitals that have a U started from the crystal's own filling. The free atoms were slightly shaken. The outer ions' other fillings weren't searched, and one may lie lower.", "The slab is bare and stoichiometric. A learned potential (PET-OMat) chose its cut and starting positions, from which r²SCAN+U relaxed it.", "The remaining notes are on the crystal's structure and ground state.", "The gap in r²SCAN+U may be too narrow, but a U on Mo or W can also open a gap in a crystal that is really a metal.", "r²SCAN+U can choose the wrong magnetic order, or give one to a crystal that really has none.", "A U can give moments to a compound with one d electron that really has none, as it does the metal SrVO₃, and VO₂, whose ions really pair."], "caution": "Some of these results are doubtful; see the notes after them.", "structure": {"cell": {"a": 3.953, "b": 10.797, "c": 8.573}, "sites": [["La", "4a", 0, 0, 0], ["Mo", "4c", 0, 0.2988, 0.25], ["O", "4c", 0, 0.134, 0.25], ["O", "4c", 0, 0.8479, 0.25], ["O", "8f", 0, 0.3808, 0.0564]], "relaxed_in": "r²SCAN+U (U = 2.7 eV on Mo)", "starting_structure": "a calculated one from the Alexandria database", "slab": {"atoms": 48, "thickness_A": 10.8, "surface_cell": {"a": 7.91, "b": 8.57, "gamma": 90.0}}}, "values": {"surface_energy_J_per_m2": null, "ionisation_energy_eV": null, "electron_affinity_eV": null}, "ground_state": {"method": "r²SCAN+U", "program": "dft", "energy_above_hull_meV_per_atom": 54, "magnetic_order": "antiferromagnetic"}, "notes_on_the_results": {"notes": ["More than 3.5 Å below the face, neighbouring atoms move 1.0 Å against each other as the slab relaxes, so it may no longer be a piece of this crystal. So its figures are unreliable, and none is given as a value.", "The remaining notes are on the crystal's structure and ground state.", "The crystal's relaxation began in space group P2_1/c with 24 atoms in the primitive cell, and ended within 0.03 Å of the higher symmetry of space group Cmcm.", "Another structure of this formula, one from Alexandria in space group C2/c, lies 44 meV per atom below the crystal."], "on_the_method": {"known_error": "None applies, since it gives no value."}}, "run_times": {"this_property": ["The learned potential PET-OMat, first guess at the structure, which DFT may not use (24 atoms): 11 s on 4 vCPUs (AMD EPYC).", "The learned potential PET-OMat, screening and relaxations of candidate slabs, 6 runs: from 8 s (at most 96 atoms) to 8.7 min (at most 96 atoms, 9 faces) on 16 vCPUs, summing to 20 min.", "r²SCAN+U relaxation in a fixed cell, 10 runs (spin-polarised): from 57 s (24 atoms, 39 k-points, 6 steps) to 21 min (144 atoms, 2 k-points, cell with vacuum, 15 steps) on 16 vCPUs (AMD EPYC), summing to 71 min.", "r²SCAN+U single point, 13 runs (spin-polarised): from 16 s (24 atoms, 45 k-points) to 7.7 min (216 atoms, 3 k-points, cell with vacuum) on 16 vCPUs (AMD EPYC), summing to 28 min.", "r²SCAN+U single point with band energies, 4 runs (spin-polarised): from 15 s (24 atoms, 24 k-points, bands at 1 k-point) to 26 min (216 atoms, 3 k-points, bands at 11 k-points, cell with vacuum) on 16 vCPUs (AMD EPYC), summing to 52 min.", "HSE06 single point with band energies, 2 runs (24 atoms, 24 k-points, bands at 4 k-points, spin-polarised): 58 to 79 s each on 16 vCPUs (AMD EPYC).", "PBEsol+U single point, 2 runs (24 atoms, 6 k-points, spin-polarised): 12 to 13 s each on 4 vCPUs (AMD EPYC).", "PBEsol+U search for the lowest filling of the orbitals (24 atoms, 6 k-points, spin-polarised, light settings): 80 s on 4 vCPUs (AMD EPYC).", "HSE06 single point (48 atoms, 6 k-points, spin-polarised, cell with vacuum): 62 min on 16 vCPUs (AMD EPYC).", "HSE06 single point (144 atoms, 2 k-points, spin-polarised, cell with vacuum): 3.3 h on 32 vCPUs (Intel Xeon).", "HSE06 single point, out of memory (144 atoms, 2 k-points, spin-polarised, cell with vacuum): 29 s on 16 vCPUs (AMD EPYC).", "Together these used 169 vCPU-hours.", "These runs were for 4 cuts of its faces together."]}}